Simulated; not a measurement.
{"formula": "C28H24N2S2", "space_group": "P-1", "property": "orbital make-up of the electronic states", "method": {"name": "r²SCAN+rVV10, with Löwdin's projections of the states", "program": "our DFT code", "known_error": "In our tests on 61 crystals, our DFT code and VASP agreed within 0.05 eV on a centre and 1 point on a share nine times in ten, but another choice of orbitals often changes a share by 10 to 60% of itself, and typically moves a centre by 0.1 eV, or by 0.3 for an early metal's d and 0.7 for a metal's p."}, "notes": ["Our DFT code projects the states on free atoms' orbitals, made orthogonal by Löwdin's method, and our own script averages over energy, so counts and shares are approximate.", "A shell's centre is the mean energy of the middle 80% of its filled states, over all its element's atoms, and its marks are the means around their 10% and 90% points. Its count includes its share of the bonds, so a formally empty shell has one too.", "What a shell has below the lowest energy that is counted, as in the 2s bands of N, O and F, is left out, so its count can be short.", "Energies are from the valence-band top, and states are counted down to −12 eV. A shell may have gaps between its marks, so its centre is a mean and needn't be a level. Weight in a distant band can pull a mark far out, and the centre too.", "The shares of the highest filled and the lowest empty state are means over any states that are degenerate with them. Those within 0.3 eV can differ, since a flatter band nearby can outweigh that state.", "The rest of the states lies in shells that aren't named, such as most elements' outer s, or in no orbital, as between the atoms.", "The remaining notes are on the crystal's structure and ground state.", "In a crystal of molecules, the gap in r²SCAN+rVV10 was typically 35 to 45% narrower than by G₀W₀ in our tests."], "structure": {"cell": {"a": 7.12, "b": 7.722, "c": 11.433, "alpha": 90.65, "beta": 95.45, "gamma": 117.97}, "sites": [["C", "2i", 0.0329, 0.3134, 0.2918], ["C", "2i", 0.0184, 0.857, 0.6501], ["C", "2i", 0.0645, 0.5708, 0.6867], ["C", "2i", 0.1671, 0.9151, 0.5684], ["C", "2i", 0.2162, 0.8885, -0.0061], ["C", "2i", 0.2116, 0.6259, 0.6019], ["C", "2i", 0.2304, 0.705, 0.1712], ["C", "2i", 0.2457, 0.0599, 0.9421], ["C", "2i", 0.2593, 0.7982, 0.5439], ["C", "2i", 0.2771, 0.8924, 0.1137], ["C", "2i", 0.3104, 0.5066, 0.5735], ["C", "2i", 0.3376, 0.2369, 0.0094], ["C", "2i", 0.3713, 0.0707, 0.1808], ["C", "2i", 0.4034, 0.2426, 0.1287], ["H", "2i", 0.0576, 0.0544, 0.3304], ["H", "2i", 0.1467, 0.3532, 0.2278], ["H", "2i", 0.1467, 0.7506, 0.9409], ["H", "2i", 0.2104, 0.0499, 0.5243], ["H", "2i", 0.1961, 0.0554, 0.8491], ["H", "2i", 0.2112, 0.5908, 0.1067], ["H", "2i", 0.2479, 0.359, 0.6053], ["H", "2i", 0.3536, 0.7247, 0.2427], ["H", "2i", 0.3703, 0.8362, 0.4783], ["H", "2i", 0.3554, 0.3688, 0.9685], ["H", "2i", 0.4209, 0.0745, 0.274], ["H", "2i", 0.4798, 0.381, 0.1814], ["N", "2i", 0.4676, 0.5694, 0.5102], ["S", "2i", 0.0205, 0.3644, 0.7665]], "relaxed_in": "r²SCAN+rVV10", "starting_structure": "a measured one from the Crystallography Open Database"}, "values": {"filled_shells": {"C 2p": {"electrons_per_atom": 2.8, "centre_eV": -5.02, "lower_mark_eV": -9.4, "upper_mark_eV": -1.4}, "H 1s": {"electrons_per_atom": 0.7, "centre_eV": -6.03, "lower_mark_eV": -9.9, "upper_mark_eV": -3.2}, "N 2p": {"electrons_per_atom": 3.3, "centre_eV": -4.0, "lower_mark_eV": -8.5, "upper_mark_eV": -0.6}, "S 3p": {"electrons_per_atom": 3.9, "centre_eV": -2.9, "lower_mark_eV": -6.7, "upper_mark_eV": -0.2}}, "shares_within_0.3_eV_of_the_valence_band_top_percent": {"C 2p": 45, "S 3p": 42, "N 2p": 10, "H 1s": 2, "the rest": 1}, "shares_within_0.3_eV_of_the_conduction_band_bottom_percent": {"C 2p": 80, "N 2p": 14, "S 3p": 2, "H 1s": 1, "the rest": 4}, "shares_of_the_highest_filled_state_percent": {"C 2p": 48, "S 3p": 40, "N 2p": 9, "H 1s": 2, "the rest": 1}, "shares_of_the_lowest_empty_state_percent": {"C 2p": 80, "N 2p": 13, "S 3p": 2, "H 1s": 1, "the rest": 4}}, "ground_state": {"method": "r²SCAN+rVV10", "program": "our DFT code", "energy_above_hull_meV_per_atom": 201, "magnetic_order": "none"}, "notes_on_the_results": {"notes": ["The remaining notes are on the crystal's structure and ground state.", "Its volume ends 7% smaller than in the measured structure from which it began. The calculation leaves out thermal and zero-point expansion."]}, "run_times": {"this_property": ["Our DFT code, r²SCAN+rVV10 single point with density of states (56 atoms, 48 k-points, 360-point k-mesh for the density of states): 2.0 min on 16 vCPUs (AMD EPYC)."]}}